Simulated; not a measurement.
{"formula": "La4As2O4S5", "space_group": "P1", "property": "infrared spectrum", "method": {"name": "r²SCAN, from the harmonic vibrations at Γ and the Born charges", "program": "dft", "known_error": "In our tests of r²SCAN on 200 measured infrared and Raman lines of 41 crystals, half of the frequencies were within 1.6% and nine in ten within 7%, soft ones worst, but no intensity was compared with a measurement."}, "notes": ["By symmetry, the optical modes are 42A, seen in both Raman and infrared spectra.", "Only a few kinds of bond are examined in naming a mode's motion, so it may also stretch others.", "The lines are at their harmonic, transverse frequencies. Stability away from Γ wasn't calculated. Intensities are areas, averaged over directions and for a mole of the formula as it's written. A relative one has the largest as 100. Only the main shares of the kinetic energy are given.", "The remaining notes are on the crystal's structure and ground state.", "The gap in r²SCAN is typically 20 to 30% too narrow, by our tests."], "caution": "Some of these results are doubtful; see the notes after them.", "structure": {"cell": {"a": 4.19, "b": 8.306, "c": 9.572, "alpha": 100.17, "beta": 104.66, "gamma": 92.24}, "sites": [["La", "1a", 0, 0, 0], ["La", "1a", 0.0089, 0.4961, 0.9889], ["La", "1a", 0.3453, 0.1878, 0.7309], ["La", "1a", 0.3503, 0.6951, 0.7333], ["As", "1a", 0.6344, 0.9479, 0.3474], ["As", "1a", 0.9014, 0.3907, 0.369], ["O", "1a", 0.4285, 0.4695, 0.8575], ["O", "1a", 0.4327, 0.9724, 0.8719], ["O", "1a", 0.926, 0.2172, 0.8624], ["O", "1a", 0.9342, 0.7253, 0.8667], ["S", "1a", 0.086, 0.1383, 0.3808], ["S", "1a", 0.5248, 0.2996, 0.1539], ["S", "1a", 0.7236, 0.7532, 0.1745], ["S", "1a", 0.7192, 0.423, 0.5729], ["S", "1a", 0.781, 0.8895, 0.5735]], "relaxed_in": "r²SCAN", "starting_structure": "a calculated one from the Materials Project"}, "values": {"infrared_active_lines": 42, "strongest_line_cm-1": 284, "its_intensity_km_per_mol": 2633, "total_intensity_km_per_mol": 11231, "highest_polar_longitudinal_frequency_cm-1": 517, "lines": [{"frequency_cm-1": 47, "symmetry": "A", "relative_intensity": 2, "raman_active": true, "kinetic_energy": "S 78%"}, {"frequency_cm-1": 67, "symmetry": "A", "relative_intensity": 3, "raman_active": true, "kinetic_energy": "La 39%, As 36%, S 24%"}, {"frequency_cm-1": 71, "symmetry": "A", "relative_intensity": 3, "raman_active": true, "kinetic_energy": "As 38%, La 31%, S 29%"}, {"frequency_cm-1": 81, "symmetry": "A", "relative_intensity": 0, "raman_active": true, "kinetic_energy": "La 57%, S 29%"}, {"frequency_cm-1": 85, "symmetry": "A", "relative_intensity": 3, "raman_active": true, "kinetic_energy": "La 56%, S 29%"}, {"frequency_cm-1": 90, "symmetry": "A", "relative_intensity": 0, "raman_active": true, "kinetic_energy": "La 85%"}, {"frequency_cm-1": 94, "symmetry": "A", "relative_intensity": 0, "raman_active": true, "kinetic_energy": "S 41%, As 35%, La 23%"}, {"frequency_cm-1": 99, "symmetry": "A", "relative_intensity": 0, "raman_active": true, "kinetic_energy": "La 70%, As 17%"}, {"frequency_cm-1": 104, "symmetry": "A", "relative_intensity": 0, "raman_active": true, "kinetic_energy": "La 76%"}, {"frequency_cm-1": 109, "symmetry": "A", "relative_intensity": 2, "raman_active": true, "kinetic_energy": "La 45%, S 28%, As 26%"}, {"frequency_cm-1": 110, "symmetry": "A", "relative_intensity": 0, "raman_active": true, "kinetic_energy": "S 71%, As 19%"}, {"frequency_cm-1": 120, "symmetry": "A", "relative_intensity": 7, "raman_active": true, "kinetic_energy": "La 52%, S 32%, As 16%"}, {"frequency_cm-1": 123, "symmetry": "A", "relative_intensity": 2, "raman_active": true, "kinetic_energy": "La 52%, S 36%"}, {"frequency_cm-1": 124, "symmetry": "A", "relative_intensity": 2, "raman_active": true, "kinetic_energy": "La 48%, S 37%"}, {"frequency_cm-1": 135, "symmetry": "A", "relative_intensity": 0, "raman_active": true, "kinetic_energy": "S 60%, As 23%, La 17%"}, {"frequency_cm-1": 145, "symmetry": "A", "relative_intensity": 2, "raman_active": true, "kinetic_energy": "S 75%"}, {"frequency_cm-1": 159, "symmetry": "A", "relative_intensity": 4, "raman_active": true, "kinetic_energy": "S 76%"}, {"frequency_cm-1": 173, "symmetry": "A", "relative_intensity": 5, "raman_active": true, "kinetic_energy": "S 73%, La 16%"}, {"frequency_cm-1": 179, "symmetry": "A", "relative_intensity": 0, "raman_active": true, "kinetic_energy": "La 48%, S 34%, As 17%"}, {"frequency_cm-1": 181, "symmetry": "A", "relative_intensity": 0, "raman_active": true, "kinetic_energy": "La 78%, S 17%"}, {"frequency_cm-1": 182, "symmetry": "A", "relative_intensity": 0, "raman_active": true, "kinetic_energy": "La 83%"}, {"frequency_cm-1": 190, "symmetry": "A", "relative_intensity": 3, "raman_active": true, "kinetic_energy": "La 56%, S 30%"}, {"frequency_cm-1": 215, "symmetry": "A", "relative_intensity": 4, "raman_active": true, "kinetic_energy": "S 65%, As 30%"}, {"frequency_cm-1": 222, "symmetry": "A", "relative_intensity": 5, "raman_active": true, "kinetic_energy": "S 76%, As 17%"}, {"frequency_cm-1": 272, "symmetry": "A", "relative_intensity": 87, "raman_active": true, "kinetic_energy": "O 91%", "motion": "stretches La–O"}, {"frequency_cm-1": 284, "symmetry": "A", "relative_intensity": 100, "raman_active": true, "kinetic_energy": "O 91%", "motion": "stretches La–O"}, {"frequency_cm-1": 299, "symmetry": "A", "relative_intensity": 26, "raman_active": true, "kinetic_energy": "O 65%, S 24%", "motion": "stretches La–O"}, {"frequency_cm-1": 307, "symmetry": "A", "relative_intensity": 8, "raman_active": true, "kinetic_energy": "O 84%", "motion": "stretches La–O"}, {"frequency_cm-1": 311, "symmetry": "A", "relative_intensity": 6, "raman_active": true, "kinetic_energy": "O 77%, S 16%", "motion": "stretches La–O"}, {"frequency_cm-1": 323, "symmetry": "A", "relative_intensity": 58, "raman_active": true, "kinetic_energy": "S 59%, As 22%, O 17%", "motion": "stretches As–S"}, {"frequency_cm-1": 327, "symmetry": "A", "relative_intensity": 36, "raman_active": true, "kinetic_energy": "O 44%, S 38%, As 16%"}, {"frequency_cm-1": 341, "symmetry": "A", "relative_intensity": 0, "raman_active": true, "kinetic_energy": "O 93%", "motion": "stretches La–O"}, {"frequency_cm-1": 346, "symmetry": "A", "relative_intensity": 4, "raman_active": true, "kinetic_energy": "O 67%, S 24%", "motion": "stretches La–O"}, {"frequency_cm-1": 350, "symmetry": "A", "relative_intensity": 3, "raman_active": true, "kinetic_energy": "S 44%, O 41%", "motion": "stretches La–O and As–S"}, {"frequency_cm-1": 363, "symmetry": "A", "relative_intensity": 2, "raman_active": true, "kinetic_energy": "S 58%, O 21%, As 20%", "motion": "stretches As–S"}, {"frequency_cm-1": 379, "symmetry": "A", "relative_intensity": 0, "raman_active": true, "kinetic_energy": "O 93%", "motion": "stretches La–O"}, {"frequency_cm-1": 385, "symmetry": "A", "relative_intensity": 3, "raman_active": true, "kinetic_energy": "S 77%", "motion": "stretches As–S"}, {"frequency_cm-1": 397, "symmetry": "A", "relative_intensity": 7, "raman_active": true, "kinetic_energy": "S 75%, As 16%", "motion": "stretches As–S"}, {"frequency_cm-1": 426, "symmetry": "A", "relative_intensity": 0, "raman_active": true, "kinetic_energy": "O 99%", "motion": "stretches La–O"}, {"frequency_cm-1": 447, "symmetry": "A", "relative_intensity": 2, "raman_active": true, "kinetic_energy": "O 92%", "motion": "stretches La–O"}, {"frequency_cm-1": 458, "symmetry": "A", "relative_intensity": 2, "raman_active": true, "kinetic_energy": "O 92%", "motion": "stretches La–O"}, {"frequency_cm-1": 471, "symmetry": "A", "relative_intensity": 28, "raman_active": true, "kinetic_energy": "O 68%, S 21%", "motion": "stretches La–O"}]}, "ground_state": {"method": "r²SCAN", "program": "dft", "energy_above_hull_meV_per_atom": 47, "magnetic_order": "none"}, "notes_on_the_results": {"notes": ["The second strongest line, at 272 cm⁻¹, is 87% as strong as the strongest, so a small error could make them change places.", "The Born charges, as means over directions and each element's atoms, are 4.48 for La, 1.98 for As, −3.13 for O and −1.88 for S. A line's dipole needn't follow from the mean Born charges, since their principal values run from 0.86 to 3.27 for As and from −3.96 to −0.71 for S.", "The remaining notes are on the crystal's structure and ground state.", "The crystal's relaxation moved far from the starting structure."]}, "run_times": {"this_property": ["r²SCAN DFPT Γ-point phonons, permittivity and Born charges with their ground state (15 atoms, 56 k-points, further k-points of its own for the field's response): 7 s on one H100 GPU."]}}